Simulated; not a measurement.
{"fragment": "H", "formula": "H", "covered_by": "Al*, 16 in the cell, or 14.9 a nm²", "face": "RuAl(100)", "about": "Part of a network of reactions for the thermal atomic layer deposition of RuAl on itself. The slab was cut from the crystal at rev-vdW-DF2's lattice (a = 2.993 Å), and is 8.8 Å thick, with its lowest 57% of atoms held and Al outermost. In rev-vdW-DF2 it had the lowest surface energy of 8 endings of 5 low-index faces that aren't polar, each in its smallest cell, at chemical potentials midway between those of the film's equilibria with its two neighbouring solids. In rev-vdW-DF2's tests of this slab with Cl, CO and an adatom, a finer k-mesh than the energies' moved an energy of adsorption by up to 0.02 eV (0.9%), a wider cell (where the site was the same) by 0.02 eV (0.9%), and more held layers by 0.02 eV (1.2%), where the percentages are of those energies' mean size.", "method": "Plane-wave PAW DFT in our DFT code. rev-vdW-DF2 made the structures and vibrations, from starts that learned potentials proposed, and r²SCAN+rVV10, optB88-vdW and RPBE are single points on those structures. optB88-vdW is close kin to rev-vdW-DF2, so their agreement shows little. RPBE has no dispersion, so it binds large fragments too weakly, to the slab and to each other. A star marks what is adsorbed. Energies are electronic, with no zero-point energy unless they say so. PET-MAD ran with D3 dispersion. The slab is Al48Ru36, with its lowest 48 atoms held, in a cell of 1.07 nm² by 27.5 Å, with a dipole correction. Its k-mesh is 2×2 shifted for structures and 3×3 for energies, which are extrapolated from a Gaussian smearing of 0.2 eV. Each energy had a search for lower electronic states. rev-vdW-DF2's also tested for a magnet, and the other methods have spin only where it found one. In a bond or a structure the slab's atoms are marked (s) and the layer's (l), and z is from the slab's highest atom under the layer alone. Atoms count as bonded within 1.22 times the sum of their covalent radii plus 0.1 Å, and hollows of different stacking aren't told apart. Wavenumbers are with the slab held still, so by the reduced mass the stretch of a bond to one of its atoms is too low, by up to about half where that atom is much the lighter. The layer is held still too, so the stretch of a heavy atom's bond to one of its light atoms can be several times too low. The layer serves as the surface. Its atoms stay near their places in the lowest arrangement found in which all touch the slab, and none of the slab's moves by over about 1.8 Å. Each energy is taken against that layer alone. Whatever the equation names is added to the whole layer. Whether such a layer would form, or last at a process's temperature, isn't tested here.", "the_layer_alone_in_rev-vdW-DF2": {"copies_by_their_bonds": {"Al to 4 Al and 1 Ru": 8, "Al to 4 Al": 4, "no bond to the slab": 4}, "contacts_of_bonding_length_between_copies": {"Al–Al": 40}}, "known_errors": ["Against 9 binding energies of H, O and small molecules on Ru, Rh and Ir, derived from measurements, the mean absolute error was 0.33 eV (29% of the mean size) in rev-vdW-DF2, 0.49 (43%) in r²SCAN+rVV10, 0.33 (29%) in optB88-vdW and 0.29 (25%) in RPBE. In rev-vdW-DF2, all of them were too strong. RPBE's error is mostly that of NH₃ and two alkanes, which it binds too weakly or not at all. In rev-vdW-DF2, 7 differences between them of over 0.2 eV (0.61 on average) were 25% off, and 100% had the right sign. So rev-vdW-DF2 missed our pass mark (0.2 eV and 25%, with differences under 50% off and 85% right in sign). Trends between faces are barely tested. No measured case had a halogen, a precursor or a large ligand, or was on Mo or a compound.", "That check is of clean faces. Among spectators only two values were checked, water's binding among O on Ru and CO's barrier to burning among O on Rh (with 0.44 of a layer, against the measured 0.5), and the mean absolute error was 0.18 eV (20% of the mean size) in rev-vdW-DF2, 0.33 (37%) in r²SCAN+rVV10, 0.18 (21%) in optB88-vdW and 0.27 (30%) in RPBE. These are too few for a pass.", "A lower arrangement may exist. A fragment that is no step's reactant has seldom had such a start.", "Of 161 random states and tops on covered faces, a search twice as long from another seed found one lower by over 0.1 eV for 29 (18%), by 1.12 eV at most, and only a higher one for 25. It found one for 1 of the 2 that had none.", "In 14 random cases with no spin in the narrower cells, VASP's r²SCAN+rVV10 gave the saddles' heights over their two ends within 0.008 eV of this program's on average (1.0% of their mean size), and 0.04 eV at worst."], "search": "The learned potential PET-MAD relaxed 32 starts. Another learned potential relaxed the lowest again, with more starts. DFT relaxed 3 of the proposed structures.", "reaction": "0.5 H2(g) → H*", "its_energy_eV": {"covered": {"rev-vdW-DF2": -0.16, "r²SCAN+rVV10": -0.29, "optB88-vdW": -0.17, "RPBE": -0.04, "range": "0.25 eV, 152% of their mean size (0.13 eV without RPBE)", "signs": "agree"}, "clean": {"rev-vdW-DF2": -0.19, "r²SCAN+rVV10": -0.1, "optB88-vdW": -0.25, "RPBE": -0.16}}, "rise_from_the_clean_face_eV": {"rev-vdW-DF2": 0.04, "r²SCAN+rVV10": -0.19, "optB88-vdW": 0.07, "RPBE": 0.12, "range": "0.31 eV, 295% of their mean size (0.26 eV without RPBE)", "signs": "differ"}, "in_rev-vdW-DF2": {"bonded": "H to 1 Al", "bonded_on_the_clean_face": "H to 1 Al", "bonds_to_the_slab_Å": {"H1–Al(l)": [1.59]}, "bader_charge_e": -0.68, "work_function_eV": {"the_layer_alone": 4.3, "with_it": 4.47}, "wavenumbers_cm-1": "337 437 1797", "structure_Å": "H1 0.00 0.00 4.77; Al(l) 0.00 0.00 3.18"}, "doubts": ["Some of these results are doubtful; see the notes after them."], "notes_on_the_results": {"doubts": ["The layer itself may not last. In rev-vdW-DF2 a structure of it in which a copy rose out of contact with the slab lay 0.46 eV lower, and was set aside."]}, "run_times": ["a search for a fragment's layers with the learned potential PET-MAD (108 atoms): 731 s on 16 vCPUs (AMD EPYC).", "anneals by molecular dynamics, and relaxations with a learned potential, and not DFT (100 atoms): 118 s on one shared H100.", "relaxations with a learned potential, and not DFT, 2 runs (100 to 101 atoms): 1 to 5 s each on one shared H100.", "rev-vdW-DF2 relaxation of a slab in our DFT code, 7 runs (100 to 101 atoms): 37 to 106 s each on 16 vCPUs (AMD EPYC, Intel Xeon).", "rev-vdW-DF2 single point on a slab in our DFT code, with a search for lower electronic states, 4 runs (100 to 101 atoms): 85 to 516 s each on 16 vCPUs (AMD EPYC, Intel Xeon).", "a search for a fragment's poses with the learned potential PET-MAD (101 atoms): 125 s on 16 vCPUs (Intel Xeon).", "r²SCAN+rVV10 single point on a slab in our DFT code, with a search for lower electronic states, 2 runs (100 to 101 atoms): 144 to 182 s each on 16 vCPUs (AMD EPYC, Intel Xeon).", "optB88-vdW single point on a slab in our DFT code, with a search for lower electronic states, 2 runs (100 to 101 atoms): 37 to 92 s each on 16 vCPUs (AMD EPYC, Intel Xeon).", "RPBE single point on a slab in our DFT code, with a search for lower electronic states, 2 runs (100 to 101 atoms): 57 to 67 s each on 16 vCPUs (Intel Xeon).", "rev-vdW-DF2 force constants of an adsorbate by finite differences in our DFT code (101 atoms): 76 s on 16 vCPUs (AMD EPYC)."]}